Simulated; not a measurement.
{"formula": "BiVO4", "space_group": "I4_1/a", "property": "point defect", "of": {"defect": "Cr on V's site"}, "method": {"name": "HSE06 supercell at one k-point, with the atoms held where r²SCAN left them after a search in PBEsol, and corrected for its size", "program": "VASP 6.6.1, with our DFT code for the band gap and the permittivities, and pydefect 0.10.1 for the correction", "known_error": "Twelve levels of V to Ni in five semiconductors, none an oxide or halide, lay 0.2 eV too near the valence band on average and up to 0.75."}, "notes": ["Charges from +1 to −1 were calculated, in a supercell of 60 atoms whose images lie 10.0 Å apart. There, at one mean-value k-point, away from Γ, VASP relaxed eleven defect structures with PBEsol, and then, with r²SCAN, the best at each charge that the defect held. A relaxation stops, often at its first step in the second functional, once it is predicted to gain under 4 meV more in the first or 8 meV in the second, and that gain is counted. One that runs out of steps may have up to 50 meV left. The size correction (after Kumagai and Oba) uses a static permittivity of 67 to 90 by axis.", "Where Cr has a partly filled d or f shell, its levels are less sure, since its structures and spins are r²SCAN's, and a hybrid too can misplace such a shell.", "Only the nearest neighbours are listed, so longer bonds may be left out.", "In such a compound of Bi and V, HSE06's gap may be too wide as well as too narrow, and the levels' depths err with it.", "The remaining notes are on the crystal's structure and ground state.", "With spin–orbit coupling a gap in r²SCAN is usually too narrow, so it needn't be nearer the real one than the gap without."], "structure": {"origin_choice": 2, "cell": {"a": 5.121, "c": 11.621}, "sites": [["Bi", "4a", 0, 0.25, 0.125], ["V", "4b", 0, 0.25, 0.625], ["O", "16f", 0.1391, 0.0011, 0.7037]], "relaxed_in": "r²SCAN", "starting_structure": "a measured one from the Crystallography Open Database"}, "values": {"host_band_gap_eV": 3.29, "stable_charges": [1, -1], "further_charges_may_be_stable": true, "transition_levels": [{"charges": "+1/-1", "above_valence_band_eV": 1.61, "below_conduction_band_eV": 1.68}]}, "ground_state": {"method": "r²SCAN", "program": "our DFT code", "energy_above_hull_meV_per_atom": 0, "magnetic_order": "none"}, "notes_on_the_results": {"notes": ["VASP then ran HSE06 on three of the defect's structures and on the perfect cell, with the atoms held. Those are the states that were stable in r²SCAN or might become so, and the hybrid hasn't tested any other charge. The valence-band top is the perfect cell's highest level, moved by r²SCAN's step from its k-point to the true top, and the gap of 3.3 eV is HSE06's by our DFT code. These values leave out spin–orbit coupling, which narrows the ground state's gap by 0.14 eV.", "As the Fermi level rises through the gap, the defect's charge goes from +1 to −1. (+1/−1) lies 1.61 eV above the valence-band top and 1.68 eV below the conduction-band bottom. It takes more than one electron at once, but there the charge 0 lies 0.00 eV higher, so near that a negative U isn't shown.", "Counting from the valence-band top, the study from r²SCAN's energies, in the same gap, has (+1/0) at 1.94 eV; (0/−1) at 1.98 eV.", "At a charge of +1, it has 4 O at 1.65 Å, where V had 4 O at 1.72 Å. At a charge of −1, with two unpaired electrons and 95% of the atoms' spin on one Cr, it has 4 O at 1.78 Å, where V had 4 O at 1.72 Å.", "The remaining notes are on the crystal's structure and ground state.", "The crystal's relaxation began in space group C2/c with 12 atoms in the primitive cell, and ended within 0.03 Å of the higher symmetry of space group I4_1/a.", "Without spin–orbit coupling, a wide gap in r²SCAN of an oxide of Bi is typically within about 10% of the measured edge of absorption."]}, "run_times": {"this_property": ["Our DFT code, r²SCAN single point (12 atoms, 75 k-points): 6 s on 4 vCPUs (AMD EPYC).", "Our DFT code, HSE06 single point with band energies (12 atoms, 75 k-points, bands at 5 k-points): 73 s on 16 vCPUs (AMD EPYC).", "Our DFT code, r²SCAN single point with band energies (12 atoms, 128 k-points, bands at 4 k-points): 7 s on 4 vCPUs (AMD EPYC).", "Our DFT code, r²SCAN DFPT Γ-point phonons, permittivity and Born charges with their ground state (12 atoms, 128 k-points, further k-points of its own for the field's response): 29 s on 16 vCPUs (AMD EPYC).", "Our DFT code, r²SCAN DFPT Γ-point phonons with their ground state (12 atoms, 432 k-points): 52 s on 16 vCPUs (Intel Xeon).", "pydefect, finite-size charge corrections, 12 runs: 2 to 3 s each on 4 vCPUs, summing to 26 s.", "Its runs, timed or not, include those on the perfect crystal, and the semilocal search for the defect's structures."]}}